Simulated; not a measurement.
{"formula": "Yb2Cr2C3", "space_group": "C2/m", "property": "magnetic moments under pressure", "method": {"name": "r²SCAN, from cells of slightly less and more volume with the shape and atoms relaxed, at 0 K", "program": "dft", "known_error": "In our tests of r²SCAN on three strongly magnetic metals, the net moment's fall with pressure was within 12% of the measured one in two of them, but three times too small in YFe₂, and in 29 crystals whose d ln m/d ln V was 1 or more, another meta-GGA found no magnetic order in half, and typically differed by a factor of two in the rest."}, "notes": ["The values leave out spin–orbit coupling.", "The remaining notes are on the crystal's structure and ground state.", "r²SCAN binds trivalent Yb too weakly, by about 0.6 eV for each Yb atom beyond its usual error, and divalent YbCl₂ by 0.4, in our tests against measurement. It also puts Yb's filled 4f levels too high, which narrows the gap of a compound of divalent Yb or closes it.", "r²SCAN can give a metal moments that are too large, or that the real one lacks, and can choose the wrong order."], "caution": "The crystal's structure or ground state is in some doubt; see the notes after the results.", "structure": {"cell": {"a": 10.198, "b": 3.473, "c": 5.482, "beta": 106.07}, "sites": [["Yb", "4i", 0.3975, 0, 0.6854], ["Cr", "4i", 0.1579, 0, 0.8957], ["C", "2a", 0, 0, 0], ["C", "4i", 0.3016, 0, 0.2229]], "relaxed_in": "r²SCAN", "starting_structure": "a calculated one from the Materials Project"}, "values": {"log_moment_slope_with_log_volume": 4.62, "hydrostatic_bulk_modulus_GPa": 124}, "ground_state": {"method": "r²SCAN", "program": "dft", "energy_above_hull_meV_per_atom": 0, "magnetic_order": "antiferromagnetic", "kind_of_order_is_decided_in_this_method": false}, "notes_on_the_results": {"notes": ["With 2% less and more volume (steps of 0.02 in ln V), and the shape and atoms relaxed, in the same magnetic order, the pressure changes by +2.60 and −2.38 GPa, which is a bulk modulus of 124 GPa. Each 1% of volume changes a by 0.25%, b by 0.48% and c by 0.31%, and the angles too.", "The integral of the spin density's size, which is 0.35 μB per atom, changes by −10.00% when squeezed and by +8.47% when stretched, so d ln m/d ln V is 4.62.", "The remaining notes are on the crystal's structure and ground state.", "The magnetic order is undecided, since the lowest states are too close to rank with confidence.", "Spin–orbit coupling takes the ground state's density of states at the Fermi level from 0.51 to 0.94 per eV per atom. So large a change may come from a sharp peak, and is then unreliable."]}, "run_times": {"this_property": ["r²SCAN relaxation in a fixed cell, 7 runs (14 atoms, 540 k-points, spin-polarised): from 2.5 min (2 steps) to 10 min (5 steps) on 16 vCPUs (AMD EPYC), summing to 38 min."]}}